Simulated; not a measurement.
{"series": "A free film of a compound in the phase tetragonal (P4₂/nmc) with (100) faces, 8 layers of cations thick, at its crystal's own lattice, with 1 × (O added as a peroxide) on each face of the cell", "what_changes": "the compound", "about": "These values are gathered from the members' own records, and the series may have further members that aren't given here. A pair of members is compared in the methods that have both. The methods disagree on it if two put it in opposite orders, each by more than any stated margin, and it's otherwise too close to tell if one is within that margin. Signs are counted likewise. A percentage is null where the mean size is within the margin. Agreement between methods doesn't show that they're right.", "quantities": [{"quantity": "the mean surface energy of its two faces, against free O2 at 0 K, in J/m²", "methods_and_checks": ["Single points, in VASP unless another code is named, on r²SCAN+rVV10 structures that the learned potential PET-MAD searched, at 0 K with static nuclei. One-shot HSE06 is HSE06's energy and levels on r²SCAN+rVV10's orbitals, without self-consistency. It hasn't been checked against measurements. A search with twice the effort, from another seed, found a lower form, by over 0.02 J/m², in 3 of 34 films with an ending or moved ions that keep their phase. The largest gain was 0.09 J/m², or 8% of their mean surface energy. The records give the forms so found, but a film with no such start may have missed as much."], "members": [{"member": "HfO2", "note": "A film that we count as having left this phase is 0.30 J/m² lower in r²SCAN+rVV10. Any faces with which it leaves its phase are passed over, so its faces needn't be those that it has at other thicknesses.", "r²SCAN+rVV10": 1.948, "r²SCAN": 1.743, "PBEsol": 1.549, "LDA": 1.648, "one-shot HSE06": 1.683, "HSE06": 1.679}, {"member": "ZrO2", "note": "A film that we count as having left this phase is 0.22 J/m² lower in r²SCAN+rVV10. Any faces with which it leaves its phase are passed over, so its faces needn't be those that it has at other thicknesses.", "r²SCAN+rVV10": 1.833, "r²SCAN": 1.645, "PBEsol": 1.456, "LDA": 1.554, "one-shot HSE06": 1.602, "HSE06": 1.595}, {"member": "Hf0.5Zr0.5O2", "note": "A film that we count as having left this phase is 0.25 J/m² lower in r²SCAN+rVV10. Any faces with which it leaves its phase are passed over, so its faces needn't be those that it has at other thicknesses. The bare film that its change counts from is only metastable, 0.30 J/m² over one that has left the phase, in r²SCAN+rVV10.", "r²SCAN+rVV10": 1.852, "r²SCAN": 1.656, "PBEsol": 1.47, "LDA": 1.567, "one-shot HSE06": 1.609, "HSE06": 1.6}], "agreement": {"margin": 0.02, "all methods": {"on_each_member's_sign": {"agree": 3, "disagree": 0}, "on_each_pair's_order": {"agree": 2, "disagree": 0, "too_close_to_tell": 1}}, "r²SCAN against r²SCAN+rVV10": {"on_each_member's_sign": {"agree": 3, "disagree": 0}, "on_each_pair's_order": {"agree": 2, "disagree": 0, "too_close_to_tell": 1}, "mean_difference": -0.196, "mean_absolute_difference_as_percent_of_the_mean_size": 10.5, "mean_absolute_difference_in_changes_between_members_as_percent_of_their_mean_size": 14.8}, "PBEsol against r²SCAN+rVV10": {"on_each_member's_sign": {"agree": 3, "disagree": 0}, "on_each_pair's_order": {"agree": 2, "disagree": 0, "too_close_to_tell": 1}, "mean_difference": -0.386, "mean_absolute_difference_as_percent_of_the_mean_size": 20.6, "mean_absolute_difference_in_changes_between_members_as_percent_of_their_mean_size": 19.1}, "LDA against r²SCAN+rVV10": {"on_each_member's_sign": {"agree": 3, "disagree": 0}, "on_each_pair's_order": {"agree": 2, "disagree": 0, "too_close_to_tell": 1}, "mean_difference": -0.288, "mean_absolute_difference_as_percent_of_the_mean_size": 15.3, "mean_absolute_difference_in_changes_between_members_as_percent_of_their_mean_size": 18.3}, "one-shot HSE06 against r²SCAN+rVV10": {"on_each_member's_sign": {"agree": 3, "disagree": 0}, "on_each_pair's_order": {"agree": 2, "disagree": 0, "too_close_to_tell": 1}, "mean_difference": -0.246, "mean_absolute_difference_as_percent_of_the_mean_size": 13.1, "mean_absolute_difference_in_changes_between_members_as_percent_of_their_mean_size": 29.6}, "HSE06 against r²SCAN+rVV10": {"on_each_member's_sign": {"agree": 3, "disagree": 0}, "on_each_pair's_order": {"agree": 2, "disagree": 0, "too_close_to_tell": 1}, "mean_difference": -0.253, "mean_absolute_difference_as_percent_of_the_mean_size": 13.5, "mean_absolute_difference_in_changes_between_members_as_percent_of_their_mean_size": 27.0}}}, {"quantity": "the film's energy over the compound's usual crystal, against free O2 at 0 K, in meV per cation", "methods_and_checks": ["Single points, in VASP unless another code is named, on r²SCAN+rVV10 structures that the learned potential PET-MAD searched, at 0 K with static nuclei. One-shot HSE06 is HSE06's energy and levels on r²SCAN+rVV10's orbitals, without self-consistency. It hasn't been checked against measurements. A search with twice the effort, from another seed, found a lower form, by over 0.02 J/m², in 3 of 34 films with an ending or moved ions that keep their phase. The largest gain was 0.09 J/m², or 8% of their mean surface energy. The records give the forms so found, but a film with no such start may have missed as much."], "members": [{"member": "HfO2", "note": "A film that we count as having left this phase is 0.30 J/m² lower in r²SCAN+rVV10. Any faces with which it leaves its phase are passed over, so its faces needn't be those that it has at other thicknesses.", "r²SCAN+rVV10": 686.6, "r²SCAN": 647.4, "PBEsol": 579.2, "LDA": 587.3, "one-shot HSE06": 638.4, "HSE06": 636.5}, {"member": "ZrO2", "note": "A film that we count as having left this phase is 0.22 J/m² lower in r²SCAN+rVV10. Any faces with which it leaves its phase are passed over, so its faces needn't be those that it has at other thicknesses.", "r²SCAN+rVV10": 595.8, "r²SCAN": 559.9, "PBEsol": 503.6, "LDA": 508.3, "one-shot HSE06": 564.2, "HSE06": 561.0}, {"member": "Hf0.5Zr0.5O2", "note": "A film that we count as having left this phase is 0.25 J/m² lower in r²SCAN+rVV10. Any faces with which it leaves its phase are passed over, so its faces needn't be those that it has at other thicknesses. The bare film that its change counts from is only metastable, 0.30 J/m² over one that has left the phase, in r²SCAN+rVV10.", "r²SCAN+rVV10": 630.6, "r²SCAN": 592.8, "PBEsol": 532.0, "LDA": 537.9, "one-shot HSE06": 591.1, "HSE06": 587.5}], "agreement": {"margin": 3.0, "all methods": {"on_each_member's_sign": {"agree": 3, "disagree": 0}, "on_each_pair's_order": {"agree": 3, "disagree": 0}}, "r²SCAN against r²SCAN+rVV10": {"on_each_member's_sign": {"agree": 3, "disagree": 0}, "on_each_pair's_order": {"agree": 3, "disagree": 0}, "mean_difference": -37.6, "mean_absolute_difference_as_percent_of_the_mean_size": 5.9, "mean_absolute_difference_in_changes_between_members_as_percent_of_their_mean_size": 3.6}, "PBEsol against r²SCAN+rVV10": {"on_each_member's_sign": {"agree": 3, "disagree": 0}, "on_each_pair's_order": {"agree": 3, "disagree": 0}, "mean_difference": -99.4, "mean_absolute_difference_as_percent_of_the_mean_size": 15.6, "mean_absolute_difference_in_changes_between_members_as_percent_of_their_mean_size": 16.7}, "LDA against r²SCAN+rVV10": {"on_each_member's_sign": {"agree": 3, "disagree": 0}, "on_each_pair's_order": {"agree": 3, "disagree": 0}, "mean_difference": -93.2, "mean_absolute_difference_as_percent_of_the_mean_size": 14.6, "mean_absolute_difference_in_changes_between_members_as_percent_of_their_mean_size": 13.0}, "one-shot HSE06 against r²SCAN+rVV10": {"on_each_member's_sign": {"agree": 3, "disagree": 0}, "on_each_pair's_order": {"agree": 3, "disagree": 0}, "mean_difference": -39.8, "mean_absolute_difference_as_percent_of_the_mean_size": 6.2, "mean_absolute_difference_in_changes_between_members_as_percent_of_their_mean_size": 18.3}, "HSE06 against r²SCAN+rVV10": {"on_each_member's_sign": {"agree": 3, "disagree": 0}, "on_each_pair's_order": {"agree": 3, "disagree": 0}, "mean_difference": -42.7, "mean_absolute_difference_as_percent_of_the_mean_size": 6.7, "mean_absolute_difference_in_changes_between_members_as_percent_of_their_mean_size": 16.9}}}, {"quantity": "the film's gap, in eV", "methods_and_checks": ["Single points, in VASP unless another code is named, on r²SCAN+rVV10 structures that the learned potential PET-MAD searched, at 0 K with static nuclei. One-shot HSE06 is HSE06's energy and levels on r²SCAN+rVV10's orbitals, without self-consistency. The crystals' ionisation energies in HSE06, one-shot or self-consistent, against 9 from photoemission on oxides and GaN: 7% off on average (our mark is 10%), and 3 are too large in size; the changes between them are 71% off (mark 50%), and 24 of 27 go the right way. This missed our marks. A search with twice the effort, from another seed, found a lower form, by over 0.02 J/m², in 3 of 34 films with an ending or moved ions that keep their phase. The largest gain was 0.09 J/m², or 8% of their mean surface energy. The records give the forms so found, but a film with no such start may have missed as much. One-shot gaps are wider than self-consistent ones by 10% in TiO2, 32% in CeO2, and within 5% of them in our other compounds that had both."], "members": [{"member": "HfO2", "note": "A film that we count as having left this phase is 0.30 J/m² lower in r²SCAN+rVV10. Any faces with which it leaves its phase are passed over, so its faces needn't be those that it has at other thicknesses.", "r²SCAN+rVV10": 4.06, "one-shot HSE06": 5.36, "HSE06": 5.25}, {"member": "ZrO2", "note": "A film that we count as having left this phase is 0.22 J/m² lower in r²SCAN+rVV10. Any faces with which it leaves its phase are passed over, so its faces needn't be those that it has at other thicknesses.", "r²SCAN+rVV10": 3.63, "one-shot HSE06": 4.94, "HSE06": 4.84}, {"member": "Hf0.5Zr0.5O2", "note": "A film that we count as having left this phase is 0.25 J/m² lower in r²SCAN+rVV10. Any faces with which it leaves its phase are passed over, so its faces needn't be those that it has at other thicknesses. The bare film that its change counts from is only metastable, 0.30 J/m² over one that has left the phase, in r²SCAN+rVV10.", "r²SCAN+rVV10": 3.82, "one-shot HSE06": 5.13, "HSE06": 5.03}], "agreement": {"margin": 0.05, "all methods": {"on_each_member's_sign": {"agree": 3, "disagree": 0}, "on_each_pair's_order": {"agree": 3, "disagree": 0}}, "one-shot HSE06 against r²SCAN+rVV10": {"on_each_member's_sign": {"agree": 3, "disagree": 0}, "on_each_pair's_order": {"agree": 3, "disagree": 0}, "mean_difference": 1.31, "mean_absolute_difference_as_percent_of_the_mean_size": 34.1, "mean_absolute_difference_in_changes_between_members_as_percent_of_their_mean_size": 2.3}, "HSE06 against r²SCAN+rVV10": {"on_each_member's_sign": {"agree": 3, "disagree": 0}, "on_each_pair's_order": {"agree": 3, "disagree": 0}, "mean_difference": 1.2, "mean_absolute_difference_as_percent_of_the_mean_size": 31.4, "mean_absolute_difference_in_changes_between_members_as_percent_of_their_mean_size": 4.7}}}, {"quantity": "the crystal's ionisation energy through the film's faces, as their mean, in eV", "methods_and_checks": ["Single points, in VASP unless another code is named, on r²SCAN+rVV10 structures that the learned potential PET-MAD searched, at 0 K with static nuclei. One-shot HSE06 is HSE06's energy and levels on r²SCAN+rVV10's orbitals, without self-consistency. The crystals' ionisation energies in HSE06, one-shot or self-consistent, against 9 from photoemission on oxides and GaN: 7% off on average (our mark is 10%), and 3 are too large in size; the changes between them are 71% off (mark 50%), and 24 of 27 go the right way. This missed our marks. A search with twice the effort, from another seed, found a lower form, by over 0.02 J/m², in 3 of 34 films with an ending or moved ions that keep their phase. The largest gain was 0.09 J/m², or 8% of their mean surface energy. The records give the forms so found, but a film with no such start may have missed as much. One-shot gaps are wider than self-consistent ones by 10% in TiO2, 32% in CeO2, and within 5% of them in our other compounds that had both."], "members": [{"member": "HfO2", "note": "A film that we count as having left this phase is 0.30 J/m² lower in r²SCAN+rVV10. Any faces with which it leaves its phase are passed over, so its faces needn't be those that it has at other thicknesses.", "r²SCAN+rVV10": 7.07, "one-shot HSE06": 7.78, "HSE06": 7.77}, {"member": "ZrO2", "note": "A film that we count as having left this phase is 0.22 J/m² lower in r²SCAN+rVV10. Any faces with which it leaves its phase are passed over, so its faces needn't be those that it has at other thicknesses.", "r²SCAN+rVV10": 6.95, "one-shot HSE06": 7.67, "HSE06": 7.65}, {"member": "Hf0.5Zr0.5O2", "note": "A film that we count as having left this phase is 0.25 J/m² lower in r²SCAN+rVV10. Any faces with which it leaves its phase are passed over, so its faces needn't be those that it has at other thicknesses. The bare film that its change counts from is only metastable, 0.30 J/m² over one that has left the phase, in r²SCAN+rVV10.", "r²SCAN+rVV10": 7.0, "one-shot HSE06": 7.7, "HSE06": 7.68}], "agreement": {"margin": 0.05, "all methods": {"on_each_member's_sign": {"agree": 3, "disagree": 0}, "on_each_pair's_order": {"agree": 2, "disagree": 0, "too_close_to_tell": 1}}, "one-shot HSE06 against r²SCAN+rVV10": {"on_each_member's_sign": {"agree": 3, "disagree": 0}, "on_each_pair's_order": {"agree": 2, "disagree": 0, "too_close_to_tell": 1}, "mean_difference": 0.71, "mean_absolute_difference_as_percent_of_the_mean_size": 10.1, "mean_absolute_difference_in_changes_between_members_as_percent_of_their_mean_size": 16.7}, "HSE06 against r²SCAN+rVV10": {"on_each_member's_sign": {"agree": 3, "disagree": 0}, "on_each_pair's_order": {"agree": 2, "disagree": 0, "too_close_to_tell": 1}, "mean_difference": 0.693, "mean_absolute_difference_as_percent_of_the_mean_size": 9.9, "mean_absolute_difference_in_changes_between_members_as_percent_of_their_mean_size": 16.7}}}, {"quantity": "the mean surface stress, in N/m", "methods_and_checks": ["Single points, in VASP unless another code is named, on r²SCAN+rVV10 structures that the learned potential PET-MAD searched, at 0 K with static nuclei. One-shot HSE06 is HSE06's energy and levels on r²SCAN+rVV10's orbitals, without self-consistency. It hasn't been checked against measurements. A search with twice the effort, from another seed, found a lower form, by over 0.02 J/m², in 3 of 34 films with an ending or moved ions that keep their phase. The largest gain was 0.09 J/m², or 8% of their mean surface energy. The records give the forms so found, but a film with no such start may have missed as much."], "members": [{"member": "HfO2", "note": "A film that we count as having left this phase is 0.30 J/m² lower in r²SCAN+rVV10. Any faces with which it leaves its phase are passed over, so its faces needn't be those that it has at other thicknesses.", "r²SCAN+rVV10": 2.72}, {"member": "ZrO2", "note": "A film that we count as having left this phase is 0.22 J/m² lower in r²SCAN+rVV10. Any faces with which it leaves its phase are passed over, so its faces needn't be those that it has at other thicknesses.", "r²SCAN+rVV10": 2.19}, {"member": "Hf0.5Zr0.5O2", "note": "A film that we count as having left this phase is 0.25 J/m² lower in r²SCAN+rVV10. Any faces with which it leaves its phase are passed over, so its faces needn't be those that it has at other thicknesses. The bare film that its change counts from is only metastable, 0.30 J/m² over one that has left the phase, in r²SCAN+rVV10.", "r²SCAN+rVV10": 2.43}]}]}